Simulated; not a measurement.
{"formula": "Y4Al5Si2", "space_group": "P2/m", "property": "optical response and colour of a metal", "method": {"name": "r²SCAN", "program": "dft", "known_error": "In our tests on 21 metals, its reflectance near 633 nm missed the measured one by 4 percentage points in the median, but by 19 to 28 in copper, TiN and AuAl₂, and in an earlier test by 38 in VN."}, "notes": ["The spectrum is that of independent particles, without local fields or spin–orbit coupling. The free electrons' damping isn't calculated, but taken as 0.1 eV. The transitions between bands are smeared by 0.1 eV, and their lifetimes, which would smooth peaks and dips, are left out.", "A reflectance is a flat surface's at normal incidence, and the colour is that of its mirror reflection in daylight. They and ε are means over polarisations. The film is free-standing and has that mean ε, and the sunlight is AM1.5G. The sphere is far smaller than the wavelength, and a value for a range is a mean over photon energy.", "The lowest plasmon is taken as the first energy at which ε₁ rises through zero with an ε₂ under 2, or under 5 if that zero is sharp. The strongest peak of energy loss can lie far higher. Over 8 eV ε₁ often grazes zero, so the plasmon can be many eV wide, and another zero could have counted. Its energy hasn't been tested against measurement."], "values": {"unscreened_plasma_energy_of_free_electrons_eV": 3.31, "least_unscreened_plasma_energy_over_polarisations_eV": 2.8, "polarisation_of_plasmon_and_onset": "in the direction in which the crystal conducts best", "lowest_plasmon_eV": 14.37, "interband_onset_eV": null, "reflectance_percent": {"450 nm": 52, "550 nm": 51, "633 nm": 54, "650 nm": 54}, "permittivity_at_633_nm": {"ε1": -0.56, "ε2": 20}, "interband_ε2": {"0.5 eV": 63, "0.75 eV": 40, "1 eV": 34, "1.25 eV": 27, "1.5 eV": 20, "2 eV": 20, "3 eV": 14, "5 eV": 8.0}, "plasmonic_quality_−ε1/ε2_at_633_nm": 0.03, "colour_CIELAB": {"L*": 77, "a*": 2, "b*": 0, "C*": 2}, "sunlight_absorbed_by_an_opaque_piece_percent": 44, "daylight_through_a_10_nm_film_percent": 25, "width_of_hyperbolic_range_eV": 0.0, "absorption_of_a_small_sphere_in_water_um2_per_um3": {"400 to 700 nm": 14, "700 to 1350 nm": 5.8}, "mean_interband_ε2_from_800_to_2500_nm": 34}, "structure": {"cell": {"a": 6.833, "b": 4.34, "c": 8.019, "beta": 93.26}, "sites": [["Y", "2m", 0.259, 0, 0.5942], ["Y", "2m", 0.2858, 0, 0.1358], ["Al", "1b", 0, 0.5, 0], ["Al", "2n", 0.0491, 0.5, 0.3365], ["Al", "2n", 0.3607, 0.5, 0.8711], ["Si", "2n", 0.4196, 0.5, 0.3678]], "relaxed_in": "r²SCAN", "starting_structure": "a calculated one from the Alexandria database"}, "ground_state": {"method": "r²SCAN", "program": "dft", "energy_above_hull_meV_per_atom": 105, "magnetic_order": "none"}, "notes_on_the_results": {"notes": ["The free electrons' plasma energy is 3.31 eV (3.6 at 33° from a, 3.4 at 29° from c and 2.8 along b). The plasmon is given for light polarised in the direction in which the crystal conducts best. That polarisation's ε₁ first rises through zero at 1.59 eV, but with an ε₂ of 22 that is too damped to count as a plasmon. The lowest zero that is sharp, or has little loss, is the plasmon at 14.37 eV.", "For light polarised in the direction in which the crystal conducts best, the ε₂ of the transitions between bands is already over 1 at 0.3 eV, the lowest energy that is looked at, so no onset is given. A clear window, in which it stays under 1 just above the plasmon, is looked for only where the plasmon lies under 5 eV.", "At 633 nm, by axis, ε is −4.0 + 24i at 39° from a, −3.6 + 22i at 36° from c and 5.9 + 15i along b. Depending on the polarisation, the reflectance runs from 45 to 61%, a contrast of 17 points by the unrounded values.", "The absorption of a small sphere of it in water has no strong, clear peak between 0.5 and 5 eV, but rises to 69 μm² per μm³ by 5 eV. The sphere's plasmon needs ε₁ near −3.5 and a small ε₂.", "From 1.04 eV to 3.92 eV, ε₁ is negative for one polarisation and positive for another, and that is the widest of several such stretches. But to count as hyperbolic it has to be larger in size than ε₂ in both, and no such range is 0.05 eV wide. Within that stretch it comes nearest at 3.16 eV, where ε is −5.3 + 13i at 36° from a and 4.4 + 13i along b."]}, "run_times": {"this_property": ["r²SCAN single point with independent-particle optics (11 atoms, 280 k-points, 140-point k-mesh for the optics, 123 bands, k·p interpolation between the k-points): 27 s on 16 vCPUs (Intel Xeon)."]}}